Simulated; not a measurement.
{"formula": "Ca4Pd3Zn", "space_group": "Pmm2", "property": "relaxed structure and formation energy", "method": {"name": "r²SCAN", "program": "dft", "known_error": "On alloys and other crystals with few anions or none in our tests, it missed measured formation enthalpies by 0.05 eV per atom and volumes by 1.5% on average. Its competing phases and elements may have used any of our builds. Put on one zero, their energies agreed within 0.13 meV per atom in nine of ten, but about one magnetic run in fifty ended in another state."}, "notes": ["The hull is built from a list of measured and predicted phases of these elements, in the same method. Most of those were relaxed by a learned potential and then loosely by DFT, which in a few left the potential's cell as it was.", "In our tests the cohesive energies of 22 transition metals missed by 0.4 eV per atom on average, and a compound carries its elements' errors in proportion.", "The states at the Fermi level are averaged over about 0.1 eV.", "A label such as Ca1 counts that element's sites, in the structure's order.", "The formation energy is relative to fcc Ca, fcc Pd (ferromagnetic in r²SCAN, unlike the real metal; the moments lower that metal by about 10 meV per Pd atom) and hcp Zn.", "Our list of phases has no other structure of this formula, so none was compared."], "values": {"formation_energy_eV_per_atom": -0.6, "energy_above_hull_meV_per_atom": 42, "cohesive_energy_eV_per_atom": 3.36, "band_gap_eV": 0.0, "states_at_fermi_level_per_eV_per_atom": 0.48, "unenhanced_sommerfeld_coefficient_mJ_per_K2_per_mol_of_atoms": 1.12, "density_g_per_cm3": 4.7, "volume_Å3_per_atom": 24.08, "magnetic_order": "none", "dimensions_of_bonding": 3, "is_polar": true, "nearest_neighbours_Å": {"Pd–Zn": 2.55, "Pd–Pd": 2.76, "Ca–Pd": 2.95}, "neighbours": {"Ca1": "3 Pd (1 at 3.01 and 2 at 3.03 Å), 4 Zn at 3.12 Å and 6 Ca (4 at 3.84 and 2 at 3.91 Å)", "Ca2": "5 Pd (1 at 2.95 and 4 at 3.14 Å), 2 Zn at 3.07 Å and 4 Ca at 3.77 Å", "Ca3": "7 Pd (4 at 3.04, 2 at 3.09 and 1 at 3.31 Å) and 6 Ca (2 at 3.64 and 4 at 3.77 Å)", "Ca4": "6 Pd (4 at 3.03 and 2 at 3.05 Å), 1 Zn at 3.36 Å and 6 Ca (2 at 3.64 and 4 at 3.84 Å)", "Pd1 and Pd2": "2 Pd at 2.76 Å and 7 Ca at 2.95 to 3.09 Å", "Pd3": "2 Zn at 2.55 Å (118° apart) and 7 Ca (2 at 3.03, 4 at 3.14 and 1 at 3.31 Å)", "Zn": "2 Pd at 2.55 Å (118° apart) and 7 Ca (2 at 3.07, 4 at 3.12 and 1 at 3.36 Å)"}, "lowest_mixture_of_other_formulas": [{"formula": "Ca2Pd2Zn", "space_group": "Immm", "share_of_atoms": 0.625, "formation_energy_eV_per_atom": -0.701, "structure_is_by_analogy": true}, {"formula": "Ca7Pd3", "space_group": "Pnma", "share_of_atoms": 0.25, "formation_energy_eV_per_atom": -0.503, "structure_is_by_analogy": true}, {"formula": "Ca3Pd2", "space_group": "R-3", "share_of_atoms": 0.125, "formation_energy_eV_per_atom": -0.621, "structure_is_from": "the Materials Project"}], "energy_above_that_mixture_meV_per_atom": 42}, "structure": {"cell": {"a": 4.05, "b": 4.363, "c": 10.901}, "sites": [["Ca", "1a", 0, 0, 0], ["Ca", "1b", 0, 0.5, 0.2976], ["Ca", "1c", 0.5, 0, 0.5098], ["Ca", "1d", 0.5, 0.5, 0.7771], ["Pd", "1a", 0, 0, 0.7236], ["Pd", "1b", 0, 0.5, 0.5683], ["Pd", "1c", 0.5, 0, 0.2066], ["Zn", "1d", 0.5, 0.5, 0.0857]], "relaxed_in": "r²SCAN", "before_relaxation": {"source": "a guess, made by putting other elements into a known structure and scaling its cell", "space_group": "Pmm2", "cell": {"a": 3.962, "b": 4.54, "c": 10.938}, "sites": [["Ca", "1a", 0, 0, 0], ["Ca", "1b", 0, 0.5, 0.305], ["Ca", "1c", 0.5, 0, 0.516], ["Ca", "1d", 0.5, 0.5, 0.7764], ["Pd", "1a", 0, 0, 0.7275], ["Pd", "1b", 0, 0.5, 0.5722], ["Pd", "1c", 0.5, 0, 0.2297], ["Zn", "1d", 0.5, 0.5, 0.0752]]}}, "notes_on_the_results": {"notes": ["DFT reaches this structure both by itself and after a learned potential has taken the relaxation's first steps. No distortion of lower symmetry was looked for, except any that an order of spins or orbitals brings, so the crystal may be unstable against one.", "No lower state came from starting with parallel spins."]}, "run_times": {"relaxation_and_ground_state": ["The learned potential PET-MAD, first guess at the structure, which DFT may not use (8 atoms): 10 s on 4 vCPUs (AMD EPYC).", "r²SCAN single point, 6 runs (8 atoms): from 23 s (60 k-points, spin-polarised) to 68 s (432 k-points) on 4 vCPUs (Intel Xeon), summing to 4.1 min.", "r²SCAN relaxation, 2 runs (8 atoms, 4 steps): 21 s (210 k-points) and 28 s (432 k-points) on 16 vCPUs (Intel Xeon).", "r²SCAN relaxation (8 atoms, 80 k-points, 5 steps): 24 s on 4 vCPUs (Intel Xeon).", "r²SCAN single point with band energies (8 atoms, 240 k-points, bands at 216 k-points): 21 s on 16 vCPUs (Intel Xeon).", "Together these used 37 vCPU-minutes."]}}